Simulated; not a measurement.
{"formula": "CsI", "space_group": "Pm-3m", "property": "the gap in a hybrid made for molecules, with unscreened exchange at long range", "method": {"name": "a long-range corrected hybrid, starting from the crystal as relaxed in r²SCAN+rVV10", "program": "dft", "settings": {"hybrid": "CAM-B3LYP"}, "run_in": "CAM-B3LYP", "as_run": ["The DFT code calculated the crystal as relaxed in r²SCAN+rVV10, with no atom moved, in CAM-B3LYP, which has 19% exact exchange at short range and 65% at long range, with parameters fitted to molecules."], "in_general": "CAM-B3LYP (Yanai et al., 2004) and LC-ωPBE (Vydrov and Scuseria, 2006) lack a crystal's screening. Spin–orbit coupling and zero-point motion are left out. Allowing for those, in our tests CAM-B3LYP's gaps were 1 to 3 eV too wide in semiconductors and main-group oxides, and LC-ωPBE's 4 to 5, reaching 5 and 7 with partly filled d shells. CAM-B3LYP was within about 1 eV in alkali halides and alkaline-earth fluorides. The DFT code gives the levels and the moments. Our own scripts find the band edges, taking levels between the k-mesh's points from a like hybrid of shorter range.", "caveats": ["Spin–orbit coupling, which is left out, may narrow this gap. In our tests on 207 iodides, pooled over methods from PBE and r²SCAN to hybrids and G₀W₀, it took 0.2 eV off the gap in the median, and up to 0.5."]}, "notes": ["The DFT code calculated the crystal as relaxed in r²SCAN+rVV10, with no atom moved, in CAM-B3LYP, which has 19% exact exchange at short range and 65% at long range, with parameters fitted to molecules."], "structure": {"cell": {"a": 4.537}, "sites": [["Cs", "1a", 0, 0, 0], ["I", "1b", 0.5, 0.5, 0.5]], "relaxed_in": "r²SCAN+rVV10", "starting_structure": "a measured one from the Crystallography Open Database"}, "values": {"band_gap_by_CAM-B3LYP_in_eV": 7.74}, "notes_on_the_results": {"notes": ["Band gap (CAM-B3LYP): 7.74 eV, indirect, from M to Γ. The least direct gap is 7.80 eV, at Γ. Spin–orbit coupling, which is left out, may narrow this gap. In our tests on 207 iodides, pooled over methods from PBE and r²SCAN to hybrids and G₀W₀, it took 0.2 eV off the gap in the median, and up to 0.5. r²SCAN+rVV10's own gap is 4.53 eV, and its least direct gap is 4.61 eV."]}, "run_times": {"this_calculation": ["CAM-B3LYP single point (2 atoms, 54 k-points): 4 s on 16 vCPUs (Intel Xeon).", "The DFT code, double-range-separated hybrid single point with band energies (2 atoms, 54 k-points, bands at 2 k-points): 23 s on 16 vCPUs (AMD EPYC).", "Together these used 7.2 vCPU-minutes."]}}